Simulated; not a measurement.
{"formula": "Mn2AlCr3Se8", "space_group": "R-3m", "property": "effective masses", "method": {"name": "r²SCAN without spin–orbit coupling or phonons, as the bare bands' conductivity masses, averaged over each edge's carriers at 300 K", "program": "The DFT code and BoltzTraP2 26.3.1", "known_error": "We have no test on magnets, whose masses depend strongly on the functional."}, "notes": ["A carrier's mass is the harmonic mean over directions.", "The distance to the next band is the least at one k-point, among the states within 0.1 eV of the edge.", "A density-of-states mass is that of one band with both spins which would hold as many carriers.", "Spin–orbit coupling splits a degenerate valence top, and can make the holes' density-of-states mass lighter.", "The moments are held in their order, which a real crystal may have lost at 300 K. Another order, even of nearly the same energy, can halve or double a heavy mass.", "Coordinates of k are in the reciprocal axes of the conventional cell.", "The remaining notes are on the crystal's structure and ground state.", "r²SCAN can choose the wrong magnetic order, or give one to a crystal that really has none."], "caution": "Some of these results are doubtful; see the notes after them.", "values": {"electron_mass_mₑ": 0.56, "electron_masses_by_direction_mₑ": {"in the ab plane": 0.69, "along c": 0.41}, "electron_density_of_states_mass_mₑ": 0.97, "effective_density_of_conduction_states_at_300_K_per_cm3": 2.4e+19, "conduction_bottom_at": "near k = (0, 0.45, 1.01)", "distance_to_the_next_conduction_band_of_its_spin_eV": 0.01, "distance_to_the_conduction_bottom_of_the_other_spin_eV": 0.18, "hole_mass_mₑ": 1.2, "hole_masses_by_direction_mₑ": {"in the ab plane": 1.3, "along c": 1.0}, "hole_density_of_states_mass_mₑ": 1.5, "effective_density_of_valence_states_at_300_K_per_cm3": 4.8e+19, "valence_top_at": "Γ", "distance_to_the_next_valence_band_of_its_spin_eV": 0.0, "distance_to_the_valence_top_of_the_other_spin_eV": 1.01}, "structure": {"cell": {"a": 7.558, "c": 18.407}, "sites": [["Mn", "6c", 0, 0, 0.3757], ["Al", "3a", 0, 0, 0], ["Cr", "9d", 0.5, 0, 0.5], ["Se", "6c", 0, 0, 0.2395], ["Se", "18h", 0.1523, 0.8477, 0.0868]], "relaxed_in": "r²SCAN", "starting_structure": "a calculated one, made by putting other elements into a structure from the Materials Project or the Crystallography Open Database and relaxing it with the learned potential PET-OMat"}, "ground_state": {"method": "r²SCAN", "program": "dft", "energy_above_hull_meV_per_atom": 7, "magnetic_order": "ferromagnetic"}, "notes_on_the_results": {"notes": ["Two bands of one spin meet at the valence top, to within 5 meV.", "The gap of these bands, 0.66 eV, is well under HSE06's, 1.14, but HSE06 can overstate the gaps of such compounds, so either may be the nearer.", "The remaining notes are on the crystal's structure and ground state.", "The gap depends on the magnetic order: on the k-points of the final runs in r²SCAN, an order with opposed spins at +2.7 meV per Mn or Cr atom has a gap about 0.4 eV wider than the given order's.", "Without a U, the gap in r²SCAN of a compound with moments on an open d shell can be several times too narrow."]}, "run_times": {"this_property": ["r²SCAN single point with band energies, 6 runs (14 atoms, 128 k-points, spin-polarised): from 14 s (bands at 32 k-points) to 53 s (bands at 320 k-points) on 16 vCPUs (AMD EPYC), summing to 3.7 min.", "r²SCAN single point with band energies (14 atoms, 128 k-points, bands at 1 k-point, spin-polarised): 24 s on 4 vCPUs (AMD EPYC).", "BoltzTraP2, band interpolation and Boltzmann transport (14 atoms, 7 bands, 651 irreducible k-points): 18 s on 4 vCPUs (AMD EPYC).", "Together these used 62 vCPU-minutes."]}}